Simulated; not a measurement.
{"step": "CHC(O)O* + O* → CC(O)O* + OH*", "face": "Mo(110)", "about": "Part of a network of reactions for the thermal atomic layer deposition of Mo on itself. The slab was cut from the crystal at rev-vdW-DF2's lattice (a = 3.149 Å), and is 6.7 Å thick, with its lowest 50% of atoms held. In rev-vdW-DF2's tests of this slab with Cl, CO and an adatom, a finer k-mesh than the energies' moved an energy of adsorption by up to 0.03 eV (1.5%), a wider cell (where the site was the same) by 0.02 eV (0.8%), and more held layers by 0.02 eV (0.9%), where the percentages are of those energies' mean size. ", "method": "Plane-wave PAW DFT in our DFT code. rev-vdW-DF2 made the structures and vibrations, from starts that learned potentials proposed, and r²SCAN+rVV10, optB88-vdW and RPBE are single points on those structures. optB88-vdW is close kin to rev-vdW-DF2, so their agreement shows little, and RPBE has no dispersion, so it binds large fragments too weakly. A star marks what is adsorbed. Each fragment is alone in its cell on a clean face, where a film that grows is crowded and rough. Energies are electronic, with no zero-point energy unless they say so. The slab is Mo64, with its lowest 32 atoms held, in a cell of 1.12 nm² by 22.5 Å, with a dipole correction. Its k-mesh is 2×2 shifted for structures and 3×3 for energies, which are extrapolated from a Gaussian smearing of 0.2 eV. Each energy had a search for lower electronic states. rev-vdW-DF2's also tested for a magnet, and the other methods have spin only where it found one. Wavenumbers are with the slab held still, so by the reduced mass the stretch of a bond to one of its atoms is too low, by up to about half where that atom is much the lighter. Reactants and products are each at their lowest found, and apart, from runs that aren't among those timed here. Atoms count as bonded within 1.22 times the sum of their covalent radii plus 0.1 Å, and hollows of different stacking aren't told apart.", "search": "The learned potential PET-MAD began 18 scans and 40 guesses with the bonds half made, and refined the lowest, which it also tried at 24 other places. Another learned potential climbed from 32 copies of the lowest tops. DFT tried 4 of the lowest paths, and a lower one may exist. Moves between sites and conformers are taken to be faster than the step. One calculator jumped between all these structures, which is the likely cause of any warning on its trajectory's energy.", "known_errors": ["Against 15 barriers of small molecules on Ru, Rh, Ir and NiAl, derived from measurements (three are those of functionals that match molecular beams, one of them RPBE), the mean absolute error was 0.41 eV (46% of the mean size) in rev-vdW-DF2, 0.50 (55%) in r²SCAN+rVV10, 0.35 (39%) in optB88-vdW and 0.16 (18%) in RPBE. On average rev-vdW-DF2 put the 7 from the gas 0.56 eV (77%) too low, the 5 splittings on the surface 0.29 eV (31%) too low and the 3 recombinations 0.28 eV (22%) too high. In rev-vdW-DF2, 29 differences between them of over 0.2 eV (0.87 on average) were 58% off, and 86% had the right sign. So rev-vdW-DF2 missed our pass mark (0.2 eV and 25%, with differences under 50% off and 85% right in sign). RPBE met it. Trends between faces are barely tested. No measured case had a halogen, a precursor or a large ligand, or was on Mo or a silicide.", "A random 162 steps were searched again on PET-MAD alone, about three times as hard and from another seed. In rev-vdW-DF2 its top was over 0.1 eV lower (about 14% of a typical barrier) in 24, and that much higher in 11. Only 10 of the lower ones were converged saddles that lead to the products, and those were at most 0.5 eV lower.", "As a test of the program alone, VASP made r²SCAN+rVV10 single points on the same structures for 1099 steps of smaller fragments without spin. Its barriers differed from our DFT code's by a mean 0.004 eV (0.6% of their mean size), and by at most 0.03."], "outcome": "The top is a saddle that was converged on DFT's forces, with a negative curvature along its mode. DFT relaxations from its two sides gave the structures before and after it. Those could stop at 0.05 eV/Å, so either may be a shelf and no true minimum.", "top_above_the_reactants_eV": {"rev-vdW-DF2": 1.4, "r²SCAN+rVV10": 1.41, "optB88-vdW": 1.49, "RPBE": 1.64, "range": "0.24 eV, 16% of their mean size (0.09 eV without RPBE)"}, "reaction_energy_eV": {"rev-vdW-DF2": 0.85, "r²SCAN+rVV10": 0.77, "optB88-vdW": 0.9, "RPBE": 1.11, "range": "0.34 eV, 37% of their mean size (0.13 eV without RPBE)", "signs": "agree"}, "rates": {"about": "By transition-state theory, at kT/h over the highest in free energy of the top and the two sides, with no tunnelling, diffusion or count of equivalent paths. Where two fragments meet, a constant is per site, and is to be multiplied by both coverages. The adsorbate's atoms vibrate harmonically on a rigid slab, with imaginary modes and those under 50 cm⁻¹ raised to that, which understates the entropy of what is loosely bound.", "°C": [200, 300, 400], "forward": {"rev-vdW-DF2_zero_point_change_to_the_top_eV": -0.11, "rev-vdW-DF2_prefactor_over_the_top_at_300_°C_per_s": "2.1e+12", "log10_rate_constant_per_s": {"rev-vdW-DF2": [-1.5, 1.0, 2.7], "r²SCAN+rVV10": [-1.5, 0.9, 2.6], "optB88-vdW": [-2.4, 0.2, 2.0], "RPBE": [-4.0, -1.1, 0.9], "range": [2.5, 2.1, 1.8], "range_without_RPBE": [0.9, 0.8, 0.7]}}, "backward": {"rev-vdW-DF2_zero_point_change_to_the_top_eV": -0.13, "rev-vdW-DF2_prefactor_over_the_top_at_300_°C_per_s": "8.0e+12", "log10_rate_constant_per_s": {"rev-vdW-DF2": [8.3, 9.1, 9.7], "r²SCAN+rVV10": [7.5, 8.4, 9.1], "optB88-vdW": [7.9, 8.8, 9.5], "RPBE": [8.6, 9.4, 9.9], "range": [1.1, 1.0, 0.8], "range_without_RPBE": [0.8, 0.7, 0.6]}}}, "in_rev-vdW-DF2": {"apart": {"CHC(O)O*": "C to 3 Mo; C to 1 Mo; O to 2 Mo", "O*": "O to 3 Mo", "CC(O)O*": "C to 3 Mo; C to 2 Mo; O to 2 Mo (×2)", "OH*": "O to 3 Mo"}, "along_the_path": {"before": {"eV_against_the_top_on_the_structures_mesh": -1.03, "parting_C1–H2_Å": 1.1, "forming_H2–O6_Å": 2.34, "bonded": "C to 3 Mo (×2); O to 2 Mo; O to 1 Mo; O to 3 Mo"}, "top": {"eV_against_the_top_on_the_structures_mesh": 0.0, "parting_C1–H2_Å": 1.51, "forming_H2–O6_Å": 1.21, "bonded": "C to 3 Mo; H to 1 Mo; C to 2 Mo; O to 2 Mo; O to 1 Mo; O to 3 Mo"}, "after": {"eV_against_the_top_on_the_structures_mesh": -0.73, "parting_C1–H2_Å": 4.33, "forming_H2–O6_Å": 0.97, "bonded": "C to 3 Mo; C to 2 Mo; O to 2 Mo; O to 1 Mo; O to 3 Mo"}}, "at_the_top": {"bonds_to_the_slab_Å": {"C1–Mo(s)": [2.09, 2.2, 2.24], "H2–Mo(s)": [2.06], "C3–Mo(s)": [2.29, 2.63], "O4–Mo(s)": [2.14, 2.3], "O5–Mo(s)": [2.21], "O6–Mo(s)": [2.1, 2.1, 2.29]}, "own_bonds_Å": {"C1–C3": 1.41, "C3–O4": 1.37, "C3–O5": 1.3, "H2–O6": 1.21}, "bader_charge_e": -2.54, "bader_charges_e": {"C1": -0.85, "H2": 0.45, "C3": 1.15, "O4": -1.08, "O5": -1.09, "O6": -1.12}, "work_function_eV": {"clean": 4.84, "with_it": 5.01}, "d_band_centre_of_the_bonded_atoms_when_clean_eV": -0.21, "largest_move_of_a_slab_atom_Å": 0.22, "wavenumbers_cm-1": "1415i 122 192 251 277 318 350 391 443 479 587 617 648 915 962 1182 1329 1412", "structure_Å": "C1 0.00 0.00 1.46; H2 -1.48 -0.07 1.76; C3 0.93 -0.95 1.95; O4 2.24 -0.59 1.80; O5 0.60 -2.19 2.16; O6 -2.63 -0.07 1.38; Mo(s) -0.19 -1.80 0.14; Mo(s) -1.14 1.02 0.03; Mo(s) 1.56 0.88 0.18; Mo(s) 2.77 -1.72 0.06; Mo(s) -2.82 -1.70 0.07; Mo(s) -3.88 0.95 0.04"}}, "run_times": ["a search for a fragment's poses with the learned potential PET-MAD (69 atoms): 399 s on 16 vCPUs (AMD EPYC).", "a search for a step's saddles with the learned potential PET-MAD (70 atoms): 718 s on 16 vCPUs (AMD EPYC).", "rev-vdW-DF2 search for a saddle and its ends in our DFT code, with the learned potential PET-MAD choosing the steps, 2 runs (70 atoms): 697 to 1,053 s each on 16 vCPUs (AMD EPYC, Intel Xeon).", "rev-vdW-DF2 relaxation of a slab in our DFT code (64 atoms): 29 s on 16 vCPUs (AMD EPYC).", "rev-vdW-DF2 single point on a slab in our DFT code, with a search for lower electronic states, 3 runs (64 to 70 atoms): 19 to 261 s each on 16 vCPUs (AMD EPYC).", "r²SCAN+rVV10 single point on a slab in our DFT code, with a search for lower electronic states, 2 runs (64 to 70 atoms): 123 to 523 s each on 16 vCPUs (AMD EPYC, Intel Xeon).", "optB88-vdW single point on a slab in our DFT code, with a search for lower electronic states, 2 runs (64 to 70 atoms): 37 to 66 s each on 16 vCPUs (AMD EPYC).", "RPBE single point on a slab in our DFT code, with a search for lower electronic states, 2 runs (64 to 70 atoms): 32 to 37 s each on 16 vCPUs (AMD EPYC).", "searches for saddles and their ends with a learned potential, and not DFT (70 atoms): 5 s on one shared H100.", "rev-vdW-DF2 force constants of an adsorbate by finite differences in our DFT code (70 atoms): 600 s on 16 vCPUs (AMD EPYC)."]}